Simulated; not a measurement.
{"material": "amorphous SiO₂/largely crystalline HfO₂ with an oxide layer of 75% Sn and 25% Sr", "family": "dipole layers between amorphous silica and largely crystalline hafnia", "design": {"dopant": "Sr", "codopant": "Sn", "share": 75}, "added_cations_1e14_per_cm2": {"Sn": 5.44, "Sr": 1.81}, "method": "Learned potentials made this structure. NEP89 quenched the two films, and PET-MAD relaxed them, and then, with every mass set to 25 u, melted the middle of the stack at 5000 K, held it at 3200 K for 4.5 ps, cooled it to 1400 K in 9 ps and then to 100 K, and relaxed it. r²SCAN at 500 eV (PAW, Γ point, dipole correction) then relaxed it for up to 12 steps, towards 0.12 eV/Å. Atoms tagged 0 stayed where the potentials put them, and those tagged 2 moved as one body. The undoped stacks' and crystalline oxides' values were calculated beforehand in the DFT code, with the same PAW files. A threshold shift is the vacuum step of a blank, which is the same stack with a layer of HfO₂, less this stack's.", "check_against_measurements": "This method missed its check: for six elements, differences between mean shifts were 0.32 V off, where 0.25 was allowed and predicting no change gives 0.44. That supports a large change's direction, and not its size. The other quantities are unchecked. No measured shift was compared for Sn. Measured with Sr alone, in other stacks: the most negative of five caps of unknown dose (Kirsch et al., Applied Physics Letters, 2008), whose shifts were 0.25 to 0.6 V in size (Sivasubramani et al., VLSI Symposium 2007).", "limits": "There is no silicon channel, gate metal or fixed charge, and the layer was put at the interface by hand. The potentials have no explicit long-range electrostatics. PET-MAD's energies favour large dipoles more than r²SCAN's do, so it probably exaggerates differences between layers. The slab's free faces can set its gap. The melt's height is fixed by an assumed volume for each oxide, which the added thickness mostly repeats.", "note": "This is one small glass. Its step scatters from glass to glass by 0.6 to 1.2 V, depending on the layer, so only the mean of many is a prediction. A state's shares are as the DFT code divides it among the atoms, and another division would give other shares.", "zero_of_the_shifts": "The blank only adds HfO₂ to HfO₂, which should shift nothing, yet its vacuum step lies 0.26 ± 0.05 V from that of the stack with no layer, for an unknown cause. So the zero of these shifts is unsure by about that much, and those from the blank were mostly more negative than the measured ones.", "threshold_shift_of_all_cells_V": {"mean": -0.288, "standard_error": 0.073, "cells": 123, "mean_from_the_stack_with_no_layer": -0.022}, "r2SCAN": {"vacuum_step_hafnia_less_silica_eV": -1.581, "slab_gap_eV": 2.667, "highest_filled_state_shares": {"O": 0.94, "Si": 0.0, "Hf": 0.05, "Sn": 0.0, "Sr": 0.0}, "lowest_empty_state_shares": {"O": 0.58, "Si": 0.04, "Hf": 0.02, "Sn": 0.35, "Sr": 0.01}, "threshold_shift_V": -0.363, "largest_force_left_eV_per_angstrom": 0.076, "dopants": {"Sn": {"effective_coordination_number": 4.61, "oxygen_bond_angstrom": 1.999, "share_of_its_oxygens_on_Si": 0.48, "share_of_its_oxygens_on_Hf": 0.48}, "Sr": {"effective_coordination_number": 6.52, "oxygen_bond_angstrom": 2.579, "share_of_its_oxygens_on_Si": 0.43, "share_of_its_oxygens_on_Hf": 0.79}}, "Si_O_Si_bridges": 38, "oxygens_on_one_Si": 20, "O_O_bonds": 0}, "structure_from_the_learned_potentials": {"cell_angstrom": [10.5, 10.5, 29.0], "elements": "O O O O O Si Si O Si Si Si Si O O O O O O Si O O O Si O Si Si O Si Si O O O O O O Si O O O O Si O O O O Si Si Si O O O Si Si Si O O O O O O O Si O O O Si O O Si Si O O Hf Hf O Hf Hf O Hf O O O O O Hf O O O O Hf O O Hf Hf Hf Hf Hf O Hf O O Hf Hf O O O O O O O O Hf O O Hf O Hf O O O O O Hf O O Hf O O O O O Hf O O O O Hf O Hf O O O Hf O O O Sn O Sn O O O Sr Sn O O O Sn O O Sn O O Sr Sn O", "tags": "1110001010101101001111000100110001011100111010110101001111011100011100002121211222111211111221211111222121112222222222212111111221222111211212221111111111111111111111", "positions_angstrom": [[7.393, 0.658, 12.664], [1.342, 7.973, 9.487], [10.141, 9.041, 12.764], [3.056, 2.138, 5.163], [9.836, 2.84, 7.455], [6.588, 8.017, 8.412], [1.697, 4.273, 14.292], [6.633, 6.939, 7.208], [2.421, 9.159, 9.817], [5.746, 5.693, 6.72], [6.508, 3.685, 11.104], [9.728, 3.36, 5.901], [9.551, 8.972, 10.207], [0.693, 0.701, 18.714], [7.892, 8.933, 8.258], [1.474, 10.273, 10.54], [4.562, 0.267, 6.33], [6.863, 2.815, 7.395], [6.831, 6.749, 11.233], [1.979, 2.055, 11.608], [7.963, 0.475, 10.075], [6.361, 7.473, 9.895], [1.737, 2.535, 5.996], [1.404, 1.349, 7.072], [3.181, 6.99, 6.576], [1.85, 6.509, 9.083], [0.522, 5.616, 8.404], [4.098, 9.515, 7.196], [9.659, 8.068, 11.577], [6.239, 10.471, 14.953], [2.936, 9.624, 8.348], [5.341, 8.984, 8.086], [10.031, 4.957, 6.026], [9.558, 1.473, 16.804], [1.696, 6.51, 6.174], [0.82, 1.194, 10.885], [3.56, 8.69, 10.836], [7.857, 2.799, 11.29], [3.284, 7.019, 8.21], [5.412, 4.876, 8.081], [5.129, 2.343, 17.527], [0.481, 1.936, 9.515], [5.645, 3.74, 12.477], [1.871, 3.975, 6.765], [7.043, 5.199, 10.848], [6.883, 3.196, 5.801], [1.504, 6.013, 11.847], [0.119, 0.321, 17.253], [3.531, 8.483, 6.074], [2.393, 7.013, 12.713], [0.426, 2.668, 5.04], [6.002, 0.249, 13.385], [5.512, 3.273, 8.196], [0.095, 1.511, 8.028], [2.152, 2.718, 14.43], [0.061, 6.715, 11.532], [2.216, 5.659, 10.412], [1.349, 4.665, 12.738], [6.562, 4.777, 5.671], [4.858, 1.512, 13.482], [0.285, 4.494, 15.123], [8.777, 9.928, 9.127], [9.449, 0.382, 7.93], [4.343, 6.039, 5.995], [8.344, 2.953, 5.193], [8.304, 1.263, 11.446], [5.672, 3.058, 9.82], [5.779, 6.902, 12.496], [0.892, 5.282, 6.866], [4.426, 1.811, 5.954], [4.299, 2.592, 7.377], [5.72, 2.302, 5.105], [7.412, 1.824, 23.53], [7.845, 0.761, 15.974], [2.159, 0.68, 23.949], [0.438, 2.418, 19.844], [3.911, 1.83, 23.529], [5.857, 4.504, 20.413], [7.376, 0.038, 19.668], [2.156, 5.934, 23.957], [0.408, 3.083, 21.95], [9.159, 8.373, 23.898], [8.822, 6.59, 14.44], [9.08, 9.744, 15.364], [4.12, 1.336, 20.0], [5.664, 0.68, 23.952], [1.247, 7.854, 15.135], [7.452, 10.255, 17.7], [6.173, 1.659, 20.153], [7.422, 3.246, 19.694], [9.156, 9.767, 20.354], [0.406, 5.609, 22.142], [3.907, 7.084, 23.527], [0.363, 8.984, 19.706], [9.16, 9.741, 22.42], [7.307, 6.242, 19.905], [6.887, 6.824, 14.427], [7.346, 4.968, 18.447], [8.304, 8.256, 17.23], [8.832, 4.614, 20.412], [9.157, 5.932, 23.96], [0.408, 1.826, 23.53], [5.66, 9.745, 22.424], [5.412, 9.803, 20.212], [5.659, 5.936, 23.956], [2.295, 9.461, 20.228], [1.471, 6.204, 17.114], [3.673, 8.333, 17.592], [7.411, 0.358, 22.132], [5.658, 3.122, 23.904], [9.16, 3.118, 23.912], [2.158, 9.747, 22.42], [2.156, 8.375, 23.893], [0.408, 8.335, 21.94], [7.41, 7.081, 23.529], [0.408, 0.362, 22.134], [9.158, 4.491, 22.437], [7.418, 3.081, 21.951], [5.655, 8.376, 23.899], [6.768, 2.43, 17.655], [3.91, 8.336, 21.94], [2.138, 4.416, 20.211], [3.315, 6.658, 16.256], [2.702, 6.727, 19.6], [2.272, 1.764, 20.28], [4.091, 5.126, 19.463], [7.539, 2.457, 14.926], [7.414, 8.33, 21.942], [3.908, 5.608, 22.144], [4.202, 5.51, 17.552], [3.912, 0.362, 22.136], [5.659, 4.496, 22.434], [2.161, 3.121, 23.904], [8.832, 1.784, 19.74], [10.145, 9.267, 17.726], [6.802, 7.862, 16.044], [0.407, 7.083, 23.526], [0.19, 3.838, 18.476], [3.935, 8.3, 19.568], [9.158, 0.675, 23.95], [5.323, 6.828, 19.84], [7.411, 5.608, 22.143], [2.156, 4.494, 22.433], [3.911, 3.084, 21.947], [5.252, 9.61, 12.614], [4.505, 0.865, 17.995], [0.462, 9.54, 14.471], [8.134, 7.499, 11.846], [0.006, 6.411, 15.584], [4.716, 2.615, 15.982], [7.618, 8.021, 19.046], [9.242, 6.493, 17.085], [3.894, 10.053, 16.001], [2.864, 1.428, 13.187], [9.918, 1.165, 11.752], [4.357, 3.126, 18.766], [4.307, 7.761, 14.716], [5.812, 3.292, 14.42], [2.362, 10.102, 13.692], [2.839, 5.216, 14.911], [0.984, 5.627, 18.992], [6.355, 5.073, 15.054], [1.213, 0.108, 16.06], [8.684, 4.007, 16.607], [4.001, 8.085, 12.712], [10.357, 7.111, 19.559]]}, "structure_after_r2SCAN": {"cell_angstrom": [10.5, 10.5, 29.0], "elements": "O O O O O Si Si O Si Si Si Si O O O O O O Si O O O Si O Si Si O Si Si O O O O O O Si O O O O Si O O O O Si Si Si O O O Si Si Si O O O O O O O Si O O O Si O O Si Si O O Hf Hf O Hf Hf O Hf O O O O O Hf O O O O Hf O O Hf Hf Hf Hf Hf O Hf O O Hf Hf O O O O O O O O Hf O O Hf O Hf O O O O O Hf O O Hf O O O O O Hf O O O O Hf O Hf O O O Hf O O O Sn O Sn O O O Sr Sn O O O Sn O O Sn O O Sr Sn O", "tags": "1110001010101101001111000100110001011100111010110101001111011100011100002121211222111211111221211111222121112222222222212111111221222111211212221111111111111111111111", "positions_angstrom": [[7.597, 0.575, 12.712], [1.414, 7.948, 9.567], [10.214, 8.954, 12.676], [3.056, 2.138, 5.163], [9.836, 2.84, 7.455], [6.588, 8.017, 8.412], [2.003, 4.258, 14.22], [6.633, 6.939, 7.208], [2.461, 9.178, 9.834], [5.746, 5.693, 6.72], [6.54, 3.63, 11.059], [9.728, 3.36, 5.901], [9.532, 8.81, 10.156], [1.014, 0.776, 18.493], [7.892, 8.933, 8.258], [1.448, 10.274, 10.485], [4.562, 0.267, 6.33], [6.863, 2.815, 7.395], [6.833, 6.664, 11.188], [2.128, 2.054, 11.484], [8.1, 0.433, 10.128], [6.402, 7.464, 9.892], [1.737, 2.535, 5.996], [1.404, 1.349, 7.072], [3.181, 6.99, 6.576], [1.874, 6.493, 9.078], [0.522, 5.616, 8.404], [4.098, 9.515, 7.196], [9.713, 7.948, 11.536], [6.359, 10.519, 14.965], [2.936, 9.624, 8.348], [5.341, 8.984, 8.086], [10.031, 4.957, 6.026], [9.773, 1.534, 16.638], [1.696, 6.51, 6.174], [0.893, 1.228, 10.857], [3.656, 8.844, 10.847], [7.879, 2.746, 11.307], [3.284, 7.019, 8.21], [5.412, 4.876, 8.081], [5.383, 2.343, 17.378], [0.471, 1.963, 9.509], [5.639, 3.716, 12.404], [1.871, 3.975, 6.765], [7.093, 5.134, 10.766], [6.883, 3.196, 5.801], [1.593, 5.984, 11.794], [0.357, 0.402, 17.066], [3.531, 8.483, 6.074], [2.425, 7.09, 12.586], [0.426, 2.668, 5.04], [6.172, 0.168, 13.372], [5.512, 3.273, 8.196], [0.095, 1.511, 8.028], [2.478, 2.709, 14.305], [0.096, 6.585, 11.472], [2.294, 5.608, 10.36], [1.549, 4.644, 12.693], [6.562, 4.777, 5.671], [5.037, 1.409, 13.321], [0.638, 4.457, 15.113], [8.823, 9.881, 9.127], [9.449, 0.382, 7.93], [4.343, 6.039, 5.995], [8.344, 2.953, 5.193], [8.427, 1.243, 11.487], [5.686, 3.005, 9.8], [5.792, 6.78, 12.437], [0.892, 5.282, 6.866], [4.426, 1.811, 5.954], [4.299, 2.592, 7.377], [5.72, 2.302, 5.105], [7.727, 1.824, 23.356], [8.036, 0.816, 15.846], [2.474, 0.681, 23.776], [0.785, 2.47, 19.664], [4.227, 1.831, 23.356], [6.181, 4.497, 20.241], [7.681, 0.032, 19.521], [2.471, 5.935, 23.784], [0.724, 3.084, 21.777], [9.474, 8.374, 23.725], [9.254, 6.45, 14.245], [9.274, 9.786, 15.218], [4.42, 1.337, 19.865], [5.979, 0.681, 23.779], [1.452, 7.94, 15.078], [7.724, 10.263, 17.562], [6.488, 1.664, 19.972], [7.747, 3.24, 19.518], [9.463, 9.77, 20.182], [0.722, 5.61, 21.969], [4.222, 7.085, 23.353], [0.674, 9.044, 19.508], [9.475, 9.742, 22.247], [7.63, 6.239, 19.717], [7.35, 6.807, 14.125], [7.65, 4.952, 18.268], [8.589, 8.303, 17.014], [9.148, 4.643, 20.236], [9.472, 5.933, 23.786], [0.724, 1.827, 23.356], [5.976, 9.746, 22.251], [5.713, 9.804, 20.046], [5.974, 5.937, 23.783], [2.609, 9.468, 20.049], [1.799, 6.216, 16.999], [3.948, 8.329, 17.478], [7.727, 0.359, 21.958], [5.974, 3.123, 23.731], [9.475, 3.119, 23.739], [2.474, 9.748, 22.247], [2.471, 8.376, 23.719], [0.723, 8.336, 21.766], [7.725, 7.082, 23.356], [0.723, 0.363, 21.961], [9.474, 4.492, 22.264], [7.734, 3.082, 21.777], [5.97, 8.377, 23.725], [7.027, 2.408, 17.456], [4.225, 8.337, 21.767], [2.409, 4.371, 20.04], [3.618, 6.665, 16.161], [3.027, 6.691, 19.475], [2.569, 1.739, 20.163], [4.42, 5.119, 19.301], [7.736, 2.488, 14.75], [7.729, 8.331, 21.769], [4.223, 5.609, 21.97], [4.58, 5.513, 17.408], [4.228, 0.363, 21.963], [5.974, 4.497, 22.261], [2.476, 3.122, 23.731], [9.163, 1.805, 19.57], [10.407, 9.346, 17.554], [7.184, 7.867, 15.701], [0.722, 7.084, 23.353], [0.481, 3.887, 18.301], [4.251, 8.287, 19.438], [9.473, 0.676, 23.777], [5.639, 6.825, 19.686], [7.726, 5.609, 21.97], [2.471, 4.495, 22.26], [4.226, 3.084, 21.774], [5.573, 9.425, 12.628], [4.759, 0.875, 17.844], [0.632, 9.545, 14.312], [8.16, 7.361, 11.907], [0.347, 6.393, 15.488], [4.928, 2.684, 15.858], [7.905, 8.003, 18.83], [9.532, 6.55, 16.929], [3.989, 10.084, 15.904], [3.074, 1.409, 13.02], [10.042, 1.21, 11.8], [4.644, 3.125, 18.632], [4.341, 7.882, 14.661], [6.011, 3.348, 14.315], [2.516, 10.086, 13.49], [3.163, 5.227, 14.769], [1.285, 5.645, 18.87], [6.705, 5.114, 14.827], [1.405, 0.19, 15.834], [8.921, 4.059, 16.376], [4.097, 8.091, 12.678], [10.696, 7.178, 19.356]]}, "run_times": ["melt and quench of 2 cells with the learned potential PET-MAD, 64 runs (166 atoms): 2,169 to 5,450 s each on 4 vCPUs (AMD EPYC, Intel Xeon).", "r²SCAN relaxation, 127 runs (166 atoms): 110 to 1,096 s each on 16 vCPUs (AMD EPYC, Intel Xeon).", "HSE06 single point, 4 runs (166 atoms): 696 to 1,161 s each on 16 vCPUs (Intel Xeon)."]}